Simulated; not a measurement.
{"series": "MoO2Cl* → MoO2* + Cl*, on the clean faces of conductors", "what_changes": "the face", "about": "These values are gathered from the members' own records, and the series may have further members that aren't given here. A pair of members is compared in the methods that have both. The methods disagree on it if two put it in opposite orders, each by more than any stated margin, and it's otherwise too close to tell if one is within that margin. Signs are counted likewise. A percentage is null where the mean size is within the margin. Agreement between methods doesn't show that they're right.", "quantities": [{"quantity": "the reaction's energy, in eV", "methods_and_checks": ["Plane-wave PAW DFT. rev-vdW-DF2 made the structures and vibrations, from starts that learned potentials proposed, and r²SCAN+rVV10, optB88-vdW and RPBE are single points on those structures. optB88-vdW is close kin to rev-vdW-DF2, so their agreement shows little, and RPBE has no dispersion, so it binds large fragments too weakly. A star marks what is adsorbed. Each fragment is alone in its cell on a clean face, where a film that grows is crowded and rough. Energies are electronic, with no zero-point energy unless they say so. Against 9 binding energies of H, O and small molecules on Ru, Rh and Ir, derived from measurements, the mean absolute error was 0.33 eV (29% of the mean size) in rev-vdW-DF2, 0.49 (43%) in r²SCAN+rVV10, 0.33 (29%) in optB88-vdW and 0.29 (25%) in RPBE. In rev-vdW-DF2, all of them were too strong. RPBE's error is mostly that of NH₃ and two alkanes, which it binds too weakly or not at all. In rev-vdW-DF2, 7 differences between them of over 0.2 eV (0.61 on average) were 25% off, and 100% had the right sign. So rev-vdW-DF2 missed our pass mark (0.2 eV and 25%, with differences under 50% off and 85% right in sign). Trends between faces are barely tested. No measured case had a halogen, a precursor or a large ligand, or was on Mo or a compound. In all 26 whole reactions that were checked against tabulated enthalpies (of metal halides, carbonyls and RuO₄), all four methods put the way from the gaseous precursor to the film too far uphill, by a mean 1.6 to 1.9 eV a molecule (47% to 57% of the mean size). Their spread doesn't show this error, and how it's shared among the steps is unknown."], "members": [{"member": "Mo(110)", "rev-vdW-DF2": -0.5, "r²SCAN+rVV10": -0.49, "optB88-vdW": -0.46, "RPBE": -0.39}, {"member": "Mo(111)", "rev-vdW-DF2": -0.06, "r²SCAN+rVV10": -0.07, "optB88-vdW": -0.07, "RPBE": -0.01}, {"member": "Mo(321)", "rev-vdW-DF2": -0.93, "r²SCAN+rVV10": -1.04, "optB88-vdW": -0.92, "RPBE": -1.11}, {"member": "Mo₃Si(110)", "rev-vdW-DF2": -0.09, "r²SCAN+rVV10": 0.0, "optB88-vdW": -0.08, "RPBE": -0.13}, {"member": "Mo₅Si₃(110)", "rev-vdW-DF2": -0.01, "r²SCAN+rVV10": 0.04, "optB88-vdW": -0.04, "RPBE": -0.3}, {"member": "hexagonal MoSi₂(10-11)", "rev-vdW-DF2": -0.09, "r²SCAN+rVV10": -0.07, "optB88-vdW": -0.13, "RPBE": 0.14}, {"member": "tetragonal MoSi₂(110)", "rev-vdW-DF2": 0.03, "r²SCAN+rVV10": 0.03, "optB88-vdW": 0.0, "RPBE": 0.0}, {"member": "tetragonal MoSi₂(112)", "note": "MoO2Cl* moves distant atoms of the slab by up to 0.41 Å, so its energy may include a change of the face itself.", "rev-vdW-DF2": -0.28, "r²SCAN+rVV10": -0.41, "optB88-vdW": -0.27, "RPBE": -0.44}, {"member": "β-Mo₂N(001)", "rev-vdW-DF2": -0.36, "r²SCAN+rVV10": -0.39, "optB88-vdW": -0.34, "RPBE": -0.26}], "agreement": {"margin": 0.05, "all methods but RPBE": {"on_each_member's_sign": {"agree": 6, "disagree": 0, "too_close_to_tell": 3}, "on_each_pair's_order": {"agree": 28, "disagree": 0, "too_close_to_tell": 8}}, "all methods": {"on_each_member's_sign": {"agree": 4, "disagree": 1, "too_close_to_tell": 4}, "on_each_pair's_order": {"agree": 23, "disagree": 8, "too_close_to_tell": 5}}, "r²SCAN+rVV10 against rev-vdW-DF2": {"on_each_member's_sign": {"agree": 6, "disagree": 0, "too_close_to_tell": 3}, "on_each_pair's_order": {"agree": 28, "disagree": 0, "too_close_to_tell": 8}, "mean_difference": -0.0122, "mean_absolute_difference_as_percent_of_the_mean_size": 19.1, "mean_absolute_difference_in_changes_between_members_as_percent_of_their_mean_size": 24.3}, "optB88-vdW against rev-vdW-DF2": {"on_each_member's_sign": {"agree": 7, "disagree": 0, "too_close_to_tell": 2}, "on_each_pair's_order": {"agree": 30, "disagree": 0, "too_close_to_tell": 6}, "mean_difference": -0.00222, "mean_absolute_difference_as_percent_of_the_mean_size": 8.5, "mean_absolute_difference_in_changes_between_members_as_percent_of_their_mean_size": 9.3}, "RPBE against rev-vdW-DF2": {"on_each_member's_sign": {"agree": 5, "disagree": 1, "too_close_to_tell": 3}, "on_each_pair's_order": {"agree": 24, "disagree": 4, "too_close_to_tell": 8}, "mean_difference": -0.0233, "mean_absolute_difference_as_percent_of_the_mean_size": 50.6, "mean_absolute_difference_in_changes_between_members_as_percent_of_their_mean_size": 58.4}}}, {"quantity": "the barrier, as the rise from the reactants to the highest of them, the top and the products, in eV", "methods_and_checks": ["Plane-wave PAW DFT. rev-vdW-DF2 made the structures and vibrations, from starts that learned potentials proposed, and r²SCAN+rVV10, optB88-vdW and RPBE are single points on those structures. optB88-vdW is close kin to rev-vdW-DF2, so their agreement shows little, and RPBE has no dispersion, so it binds large fragments too weakly. A star marks what is adsorbed. Each fragment is alone in its cell on a clean face, where a film that grows is crowded and rough. Energies are electronic, with no zero-point energy unless they say so. Against 15 barriers of small molecules on Ru, Rh, Ir and NiAl, derived from measurements (three are those of functionals that match molecular beams, one of them RPBE), the mean absolute error was 0.41 eV (46% of the mean size) in rev-vdW-DF2, 0.50 (55%) in r²SCAN+rVV10, 0.35 (39%) in optB88-vdW and 0.16 (18%) in RPBE. On average rev-vdW-DF2 put the 7 from the gas 0.56 eV (77%) too low, the 5 splittings on the surface 0.29 eV (31%) too low and the 3 recombinations 0.28 eV (22%) too high. In rev-vdW-DF2, 29 differences between them of over 0.2 eV (0.87 on average) were 58% off, and 86% had the right sign. So rev-vdW-DF2 missed our pass mark (0.2 eV and 25%, with differences under 50% off and 85% right in sign). RPBE met it. Trends between faces are barely tested. No measured case had a halogen, a precursor or a large ligand, or was on Mo or a silicide. In all 26 whole reactions that were checked against tabulated enthalpies (of metal halides, carbonyls and RuO₄), all four methods put the way from the gaseous precursor to the film too far uphill, by a mean 1.6 to 1.9 eV a molecule (47% to 57% of the mean size). Their spread doesn't show this error, and how it's shared among the steps is unknown."], "members": [{"member": "Mo(110)", "note": "The saddle's mode hardly changes the reacting Mo–Cl distance, so it's mainly another motion, such as a turn, a slide or an approach to the slab.", "rev-vdW-DF2": 0.22, "r²SCAN+rVV10": 0.26, "optB88-vdW": 0.21, "RPBE": 0.13}, {"member": "Mo(111)", "rev-vdW-DF2": 0.26, "r²SCAN+rVV10": 0.32, "optB88-vdW": 0.22, "RPBE": 0.18}, {"member": "Mo(321)", "rev-vdW-DF2": 0.18, "r²SCAN+rVV10": 0.1, "optB88-vdW": 0.2, "RPBE": 0.2}, {"member": "Mo₃Si(110)", "rev-vdW-DF2": 0.36, "r²SCAN+rVV10": 0.44, "optB88-vdW": 0.35, "RPBE": 0.45}, {"member": "Mo₅Si₃(110)", "note": "The saddle's mode hardly changes the reacting Mo–Cl distance, so it's mainly another motion, such as a turn, a slide or an approach to the slab.", "r²SCAN+rVV10": 0.84, "optB88-vdW": 0.68, "RPBE": 0.55}, {"member": "hexagonal MoSi₂(10-11)", "rev-vdW-DF2": 0.62, "r²SCAN+rVV10": 0.66, "optB88-vdW": 0.61, "RPBE": 0.72}, {"member": "tetragonal MoSi₂(110)", "note": "The saddle's mode hardly changes the reacting Mo–Cl distance, so it's mainly another motion, such as a turn, a slide or an approach to the slab. ", "r²SCAN+rVV10": 0.91, "optB88-vdW": 0.76, "RPBE": 0.87}, {"member": "tetragonal MoSi₂(112)", "note": "MoO2Cl* moves distant atoms of the slab by up to 0.41 Å, so its energy may include a change of the face itself. The top moves distant atoms of the slab by up to 0.45 Å, so its energy may include a change of the face itself.", "rev-vdW-DF2": 0.35, "r²SCAN+rVV10": 0.42, "optB88-vdW": 0.36, "RPBE": 0.38}, {"member": "β-Mo₂N(001)", "note": "The top has a moment in r²SCAN+rVV10 that differs from rev-vdW-DF2's by over 2 μB, so that energy may include the slab's own magnetism.", "rev-vdW-DF2": 0.51, "r²SCAN+rVV10": 0.35, "optB88-vdW": 0.49, "RPBE": 0.5}]}]}